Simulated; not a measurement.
{"formula": "WO3", "space_group": "P2_1/c", "property": "core-level shift in X-ray photoemission", "of": {"line": "W 4f", "reference": "tungsten, in space group 229"}, "method": {"name": "r²SCAN without spin–orbit coupling, with a core electron taken out of one atom in a supercell of 64 atoms, and the valence electrons relaxed (ΔSCF). Our own script subtracts the reference crystal's result", "program": "VASP 6.6.1, with our DFT code and pydefect 0.10.1 for a charged supercell's images", "known_error": "In our tests on 16 lines of oxides with a gap, 11 shifts were 0.4 to 1.5 eV above the measured ones, by 1.1 on average, and the others, which were Ti's and those of the narrow-gap Bi₂O₂Se, were up to 0.8 below them."}, "notes": ["The hole leaves the supercell charged. The screening part includes a correction of +0.41 eV for its periodic images, with the electrons' permittivity of 4.7 to 6.1 that our DFT code gives in r²SCAN.", "Counted from the valence band's top, as the known error's measurements of such crystals are too, a shift tells as much of that top as of the atom's charge. Counted from the Fermi level, as most spectra are, the line would lie higher by up to that top's real distance from the conduction band. The top is r²SCAN's, whose error differs between kinds of state, so a small shift between two crystals with unlike tops may be the functional's.", "The sites of W are numbered as the structure lists them, and a value without a site is the mean over its atoms.", "A positive shift is a higher binding energy than the reference's. The initial-state part is from the level's depth in the ground state, and the screening part is positive where the hole is screened less well than in the reference. Satellites, vibrations and surfaces are left out.", "The level's depth is from the crystal's own cell, and the screening part from two runs of the supercell with the same settings, with the hole and without. There the hole's atom is a species of its own, and the others may have softer PAW files.", "The reference was calculated at its measured structure.", "The remaining notes are on the crystal's structure and ground state.", "The gap in r²SCAN is typically 20 to 30% too narrow, by our tests."], "structure": {"cell": {"a": 7.341, "b": 7.554, "c": 10.603, "beta": 133.12}, "sites": [["W", "4e", 0.0331, 0.0301, 0.2807], ["W", "4e", 0.4688, 0.5255, 0.7168], ["O", "4e", 0.0229, 0.2406, 0.7353], ["O", "4e", 0.2134, 0.0106, 0.9951], ["O", "4e", 0.2238, 0.0355, 0.5055], ["O", "4e", 0.2787, 0.5339, 0.2787], ["O", "4e", 0.2801, 0.5336, 0.7807], ["O", "4e", 0.5026, 0.7405, 0.2206]], "relaxed_in": "r²SCAN", "starting_structure": "a measured one from the Crystallography Open Database"}, "values": {"binding_energy_from_the_valence_band_top_eV": 33.04, "binding_energy_shift_eV": 1.64, "initial_state_part_eV": 0.19, "screening_part_eV": 1.45, "binding_energy_from_the_valence_band_top_by_site_eV": {"W1": 33.04, "W2": 33.05}, "binding_energy_shift_by_site_eV": {"W1": 1.64, "W2": 1.65}, "initial_state_part_by_site_eV": {"W1": 0.19, "W2": 0.19}, "screening_part_by_site_eV": {"W1": 1.45, "W2": 1.45}, "counted_from": "the valence band's top", "reference_counted_from": "the Fermi level"}, "ground_state": {"method": "r²SCAN", "program": "our DFT code", "energy_above_hull_meV_per_atom": 0, "magnetic_order": "none"}, "run_times": {"this_property": ["Our DFT code, r²SCAN DFPT permittivity and Born charges with their ground state (32 atoms, 48 k-points, 48-point k-mesh for the density and further k-points of its own for the field's response): 2.6 min on 16 vCPUs (AMD EPYC).", "pydefect, image-charge correction: 3 s on 4 vCPUs (AMD EPYC).", "Its runs, timed or not, include those on its reference."]}}